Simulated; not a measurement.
{"formula": "CaGa2O4", "space_group": "P2_1/c", "property": "point defect", "of": {"defect": "interstitial Ga"}, "method": {"name": "r²SCAN supercell at one k-point, searched from several starting structures in PBEsol, corrected for its size, and set against HSE06's band edges", "program": "VASP 6.6.1, with our DFT code for the band edges and the permittivity, and pydefect 0.10.1 for the correction", "known_error": "This sort of defect wasn't checked systematically, but donors' levels deeper than 0.1 eV were 0.4 eV from measured ones on average, and anion vacancies' 0.6 eV; formation energies were 0.5 eV off for Schottky and Frenkel pairs, nearly all in halides, and a like calculation of neutral oxygen vacancies was 0.8 eV off."}, "notes": ["Charges from +3 to +1 were calculated, in a supercell of 112 atoms whose images lie 11.9 Å apart. There, at one mean-value k-point, away from Γ, VASP relaxed nine defect structures with PBEsol, and then, with r²SCAN, the best at each charge that the defect held. A relaxation stops, often at its first step in the second functional, once it is predicted to gain under 4 meV more in the first or 8 meV in the second, and that gain is counted. One that runs out of steps may have up to 50 meV left. The size correction (after Kumagai and Oba) uses a static permittivity of 9.2 to 11.5 by axis.", "The remaining notes are on the crystal's structure and ground state.", "The gap in r²SCAN is typically 20 to 30% too narrow, by our tests."], "caution": "Some of these results are doubtful; see the notes after them.", "values": {"host_band_gap_eV": 4.88, "stable_charges": [3, 1], "further_charges_may_be_stable": true, "transition_levels": [{"charges": "+3/+1", "above_valence_band_eV": 2.95, "below_conduction_band_eV": 1.93}], "formation_energy_with_fermi_level_at_valence_band_top_eV": {"+3": -7.27, "+2": -4.12, "+1": -1.37}, "formation_energy_with_fermi_level_in_mid_gap_eV": 0.06, "growth_for_these_energies": {"favours_the_defect": "most", "chemical_potentials_from_elements_at_0_K_eV": {"Ga": -0.14}, "in_equilibrium_with": ["solid CaGa₄O₇ from the Materials Project", "solid Ca₃Ga₄O₉ from the Materials Project", "solid GaO from our own calculations"]}, "opposite_growth": {"chemical_potentials_from_elements_at_0_K_eV": {"Ga": -3.59}, "in_equilibrium_with": ["O₂ gas at 1000 K and 1 bar", "solid CaGa₄O₇ from the Materials Project", "solid Ca₃Ga₄O₉ from the Materials Project"], "adds_to_formation_energy_eV": 3.44}, "capture_of_a_carrier": {"charge_before": 1, "captures": "hole", "zero_phonon_line_eV": 2.75, "relaxation_energy_eV": 1.36, "mean_phonon_energy_meV": 50, "huang_rhys_factor": 27.5, "classical_barrier_to_nonradiative_capture_eV": 0.35, "emission_peak_if_radiative_eV": 1.39, "emission_width_at_300_K_eV": 0.71}}, "structure": {"cell": {"a": 7.967, "b": 8.807, "c": 10.588, "beta": 94.86}, "sites": [["Ca", "4e", -0.0009, 0.2127, 0.1297], ["Ca", "4e", 0.4615, 0.236, 0.1468], ["Ga", "4e", 0.1749, 0.554, 0.1392], ["Ga", "4e", 0.2356, 0.059, 0.3698], ["Ga", "4e", 0.2898, 0.6096, 0.6177], ["Ga", "4e", 0.3011, 0.0951, 0.8907], ["O", "4e", 0.029, 0.5285, 0.825], ["O", "4e", 0.1362, 0.7426, 0.0702], ["O", "4e", 0.2085, 0.0703, 0.044], ["O", "4e", 0.2317, 0.2454, 0.2856], ["O", "4e", 0.2753, 0.0848, 0.5411], ["O", "4e", 0.2752, 0.587, 0.303], ["O", "4e", 0.3723, 0.5633, 0.7819], ["O", "4e", 0.4871, 0.6639, 0.5525]], "relaxed_in": "r²SCAN", "starting_structure": "a measured one from the Crystallography Open Database"}, "ground_state": {"method": "r²SCAN", "program": "our DFT code", "energy_above_hull_meV_per_atom": 1, "magnetic_order": "none"}, "notes_on_the_results": {"notes": ["Aligned by the mean electrostatic potential, HSE06's valence-band top lies 0.77 eV below r²SCAN's, and its conduction-band bottom 0.35 eV above r²SCAN's, whose gap is 3.76 eV with the supercell's settings. Unless it is said below, a deep level stays put while those edges move, so its depth changes by that edge's shift.", "The level (+3/+1) takes more than one electron at once (negative U), and there the charge +2 lies 0.20 eV higher.", "At a charge of +3, it has 6 O at 1.94 to 2.30 Å, and 2 O atoms have moved 0.6 to 0.7 Å towards it. At a charge of +1, it has 3 O at 2.07 to 2.28 Å.", "These energies put the crystal 1 meV per atom above its competing phases of other formulas, which is within the functional's error, so it is taken as level with them, which narrows the chemical potentials' range or fixes them. From its element at 0 K, whatever else that would form, it costs 0.14 eV less.", "At a charge of +1 the defect can capture a hole from the valence-band top, which frees 2.75 eV. The atoms then move, by 5.0 amu^½ Å in mass-weighted distance, and give 1.36 eV to phonons, so the emission peaks at 1.39 eV. Of that relaxation, 0.38 eV is the correction for the cell's size, mostly for the ions' polarisation beyond it. The motion and its forces are only those within the cell. By the forces that set off that motion, the phonons' mean energy is 50 meV, and so the Huang–Rhys factor is 28. That makes the band 0.61 eV wide at half its height in the cold, and 0.71 eV at 300 K. The two states' parabolas cross 0.35 eV up, which is the classical barrier to capture without light. Any error in HSE06's gap passes into these energies. This capture is at the level (+2/+1), 2.75 eV above the valence-band top and 2.13 eV below the conduction-band bottom. That isn't among the levels above, since the state at a charge of +2 misses being stable by 0.20 eV where it comes nearest. In that state, with one unpaired electron and 37% of the atoms' spin on one Ga, it has 4 O at 1.96 to 2.06 Å, and one Ca atom has moved 0.7 Å away from it. Stiff modes rule the phonons' mean energy, so the Huang–Rhys factor is a lower bound. The hole is taken from its band's edge, though by this method it first traps itself in this crystal, by 1.22 eV, which would lower the zero-phonon line by as much. In our tests in GaN, this method's emission peaks were 0.15 to 0.9 eV too low.", "No run was made at a negative charge, since the search stops where PBEsol shows no level of the defect's own for more electrons, so such a state isn't ruled out. No search was made for a distortion that traps its electron on the host's atoms, and one so light is taken to stay free.", "No charge more negative than +1 was calculated. The defect may rearrange again to take more carriers, so which of those are stable isn't known.", "These numbers aren't settled, and are only for information. With the Fermi level at the valence-band top, the formation energy came out at 3.47 eV at a charge of 0. Counted from the valence-band top, the runs put the level (+1/0) at 4.83 eV.", "O₂ is taken as no richer than at 1000 K and 1 bar, and all else is at 0 K. With the Fermi level less than 2.42 eV above the valence-band top its energy is below zero, so it would form until it had pushed the Fermi level back.", "The size correction reaches 1.8 eV, so the energy at a charge of +3 is less sure. Each charge's spin was chosen at a k-point that splits degenerate levels, and in PBEsol unless another came close there, so a higher one may be the true one. Only its likeliest places were calculated, so a lower one may have been missed. Only the nearest neighbours are listed, so longer bonds may be left out. HSE06 often makes so wide a gap too narrow, by a few tenths of an eV or, in the widest, by over 2 eV, so levels may lie further from one edge or both than is given, and one just inside the true gap may be missed. The edges' error also passes into the formation energies of charged states, and of those with a shallow or localised carrier.", "Another form of this crystal is 3 meV per atom lower, so this one may be unstable to a distortion that this supercell can't hold."]}, "run_times": {"this_property": ["Our DFT code, r²SCAN single point (56 atoms, 18 k-points): 14 s on 16 vCPUs (AMD EPYC).", "Our DFT code, HSE06 single point (56 atoms, 8 k-points): 2.6 min on 32 vCPUs (AMD EPYC).", "Our DFT code, r²SCAN single point with band energies (56 atoms, 36 k-points, bands at 4 k-points): 22 s on 16 vCPUs (AMD EPYC).", "Our DFT code, r²SCAN DFPT Γ-point phonons, permittivity and Born charges with their ground state (56 atoms, 18 k-points, further k-points of its own for the field's response): 12 min on 16 vCPUs (AMD EPYC).", "pydefect, finite-size charge corrections, 14 runs: 2 to 3 s each on 4 vCPUs (AMD EPYC), summing to 36 s.", "Its runs, timed or not, include those on the perfect crystal, and any on an element, but not those behind its hull of competing phases."]}}